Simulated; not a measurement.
{"formula": "C24H26Cd2N4O10", "space_group": "P-1", "property": "band gap", "method": {"name": "HSE06, without phonons or spin–orbit coupling, but for the values that name the coupling", "program": "dft", "known_error": "In our tests on crystals other than halides to which it gave 4 to 6 eV, HSE06 missed 14 measured band gaps by 0.4 eV on average, nearly always too narrow, and 28 edges of absorption by as much, either way."}, "notes": ["HSE06's band edges were sought on its k-mesh, at points where the ground state's bands lie at or near their edges, and where its own levels pointed to a narrower gap. So a place that symmetry doesn't fix is usually taken from those bands, and is only rough.", "Coordinates of k are in the reciprocal axes of the conventional cell."], "values": {"band_gap_eV": 4.57, "gap_type": "indirect", "valence_top_at": "zone-boundary point k = (0.5, 0, 0)", "conduction_bottom_at": "near k = (−0.17, 0.5, 0.12)", "least_direct_gap_eV": 4.6, "least_direct_gap_at": "near k = (−0.29, 0.44, 0.46)", "band_gap_with_spin_orbit_eV": 4.57}, "structure": {"cell": {"a": 7.979, "b": 9.262, "c": 9.479, "alpha": 62.88, "beta": 92.73, "gamma": 85.02}, "sites": [["N", "2i", 0.0522, 0.285, 0.2156], ["N", "2i", 0.1795, 0.6862, 0.6749], ["H", "2i", 0.0466, 0.6043, 0.1006], ["H", "2i", 0.0161, 0.2471, 0.6651], ["H", "2i", 0.0755, 0.5474, 0.3061], ["H", "2i", 0.1276, 0.3699, 0.7981], ["H", "2i", 0.1611, 0.9771, 0.221], ["H", "2i", 0.1612, 0.3162, 0.1595], ["H", "2i", 0.1883, 0.881, 0.0152], ["H", "2i", 0.3734, 0.9571, 0.5438], ["H", "2i", 0.3451, 0.1137, 0.8924], ["H", "2i", 0.3761, 0.0361, 0.1007], ["H", "2i", 0.3944, 0.3936, 0.9809], ["H", "2i", 0.3923, 0.4544, 0.1104], ["H", "2i", 0.3563, 0.8291, 0.9248], ["Cd", "2i", 0.3761, 0.5852, 0.5731], ["C", "2i", 0.0128, 0.4478, 0.7883], ["C", "2i", 0.0126, 0.8612, 0.7303], ["C", "2i", 0.0437, 0.9943, 0.2669], ["C", "2i", 0.0503, 0.6144, 0.7492], ["C", "2i", 0.0552, 0.1312, 0.6681], ["C", "2i", 0.1603, 0.8426, 0.6617], ["C", "2i", 0.2051, 0.1144, 0.6016], ["C", "2i", 0.2587, 0.9698, 0.596], ["C", "2i", 0.3085, 0.2538, 0.5394], ["C", "2i", 0.3257, 0.8572, 0.0213], ["C", "2i", 0.387, 0.7126, 0.1804], ["C", "2i", 0.4046, 0.0095, 1.0024], ["O", "2i", 0.2667, 0.3716, 0.5691], ["O", "2i", 0.327, 0.404, 0.0599], ["O", "2i", 0.3368, 0.716, 0.302], ["O", "2i", 0.4309, 0.2451, 0.4628], ["O", "2i", 0.4888, 0.5967, 0.1829]], "relaxed_in": "r²SCAN+rVV10", "starting_structure": "a measured one from the Crystallography Open Database"}, "ground_state": {"method": "r²SCAN+rVV10", "program": "dft", "energy_above_hull_meV_per_atom": 116, "band_gap_eV": 3.8, "magnetic_order": "none"}, "notes_on_the_results": {"notes": ["Spin–orbit coupling doesn't change the gap in r²SCAN on this structure, and so is taken not to change HSE06's."]}, "run_times": {"this_property": ["HSE06 single point with band energies (66 atoms, 8 k-points, bands at 7 k-points): 42 s on 16 vCPUs (AMD EPYC).", "r²SCAN single point, 2 runs (66 atoms): 9 s (18 k-points) and 23 s (64 k-points) on 16 vCPUs (AMD EPYC).", "r²SCAN single point with band energies, 2 runs (66 atoms, 18 k-points): 18 s (bands at 53 k-points) and 41 s (bands at 108 k-points) on 16 vCPUs (AMD EPYC).", "r²SCAN+SOC single point with band energies (66 atoms, 18 k-points, with a search for the band edges over many further k-points): 30 s on 16 vCPUs (AMD EPYC).", "Together these used 43 vCPU-minutes.", "Of these, the runs added for a study of the band edges with spin–orbit coupling (methods run: r²SCAN, r²SCAN+SOC) used 32 vCPU-minutes.", "A calculation may also rest on runs that weren't added for it."]}}